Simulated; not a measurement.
{"material": "amorphous Si₇₇H₁₂N₁₁ at 2.251 g/cm³", "nominal_atomic_percent": {"H": 12.0, "N": 11.0, "Si": 77.0}, "how_its_cells_were_made": "Learned potentials (NEPs) cooled 6 melts of about 109 atoms (starting temperature 3000 to 3300 K) at 7.3 to 440 K/ps, at the stated density. Of several coolings of each, the amorphous one of lowest energy was annealed by the learned potential PET-MAD. The amorphous ones were 5 from NEP89 and 1 from the NEP fitted to PBEsol. VASP, in r²SCAN+rVV10 without spin, then relaxed each glass's atoms at 0 K. Springs hindered gas molecules from forming while it was hot. The density is an input. So fast a quench leaves far more dangling bonds than a real film has, and the composition may really crystallise or unmix.", "cells": 6, "density": {"method": "It's an input.", "g_per_cm3": 2.25}, "pressure": {"method": "The static pressure at that density, in r²SCAN+rVV10 by our DFT code.", "known_error": "It was within 1.5 GPa of VASP's in 19 films. It depends on the quench, and isn't a prediction of a deposited film's stress.", "gpa": -0.8}, "thermal_conductivity": {"method": "Calculated by the harmonic theory of Allen and Feldman, in r²SCAN+rVV10 without spin, by our plane-wave PAW DFT code. That relaxed each cell's atoms again at its volume, to 0.003 eV/Å, and found its force constants by perturbation theory, at 500 eV and the k-point (¼, ¼, ¼). They were interpolated to 4×4×4 wavevectors, with the long-ranged forces of the Born charges. Those forces are left out in cells 1, 2, 3, 4 and 5, where the filled and empty levels at that k-point, which may be a defect's, lie within 0.5 eV, and the levels there are smeared by 0.05 eV. A mode's diffusivity sums its couplings to the others by the heat flux, and we gave that sum's delta function a Gaussian's standard deviation of 1.1 to 1.2 meV, which is four spacings of the lower half of the modes. The modes have Bose–Einstein statistics, and the structure is frozen at every temperature. Anharmonicity, the long free paths of sound waves, any electrons' heat and a film's interfaces are left out.", "known_error": "It failed its check, and can read far too low. For 17 films of silicon nitride, silicon and carbon at room temperature, it gave a median 0.7 of the measured value, and 0.4 to 1.0 for eight in ten. It told them apart no better than one constant does. Hydrogenated silicon came out at a third of the measured value, and a bulk diamond-like carbon at under a tenth. Three carbon films read 0.8 to 1.5 at room temperature, and 0.4 to 0.9 at 100 K.", "numerical_tests": "In tests on ten networks' cells, more k-points moved the value at 300 K by 1% or less, and the Born charges' forces by up to 3%. Twice the atoms raised silicon's by 11%. VASP's force constants, with our own sum, agreed within about 1% in one cell.", "cautions": ["Some of these results are doubtful; see the notes after them."], "at_300_k_w_per_m_k": 0.672, "its_standard_error_over_the_cells": 0.01, "by_cell_at_300_k_w_per_m_k": {"1": 0.696, "2": 0.662, "3": 0.655, "4": 0.706, "5": 0.671, "6": 0.641}, "thermal_diffusivity_at_300_k_mm2_per_s": 0.389, "by_temperature_w_per_m_k": {"100 K": 0.401, "150 K": 0.528, "200 K": 0.601, "250 K": 0.645, "300 K": 0.672, "400 K": 0.703, "500 K": 0.718, "600 K": 0.727}, "notes_on_the_results": {"cautions": ["In cell 4, halving or doubling the Gaussian changes the value at 300 K by 10%.", "In every cell, halving or doubling the Gaussian changes the value at 100 K by 12 to 17%."]}}, "minimum_thermal_conductivity": {"method": "Cahill and Pohl's formula, for comparison, with the speeds of sound from Voigt's averages of VASP's r²SCAN+rVV10 elastic constants. For those a learned potential proposed how the ions follow a strain.", "known_error": "For 17 films, the value at 300 K was a median 0.75 of the measured one, and 0.55 to 1.5 for eight in ten. It told them apart no better than one constant does.", "longitudinal_and_transverse_speeds_km_per_s": [7.49, 4.36], "at_300_k_w_per_m_k": 1.1, "at_high_temperature_w_per_m_k": 1.4}, "thermodynamics": {"method": "Our harmonic sums over the same r²SCAN+rVV10 modes of our DFT code, at constant volume.", "known_error": "They weren't checked against measurements. They leave out anharmonicity, expansion, the glass transition and the configurational entropy.", "heat_capacity_j_per_g_k": {"100 K": 0.29, "150 K": 0.464, "200 K": 0.598, "250 K": 0.696, "300 K": 0.768, "400 K": 0.86, "500 K": 0.915, "600 K": 0.95}, "vibrational_entropy_at_300_k_j_per_k_and_mole_of_atoms": 17.4, "zero_point_energy_mev_per_atom": 84.5}, "vibrations": {"method": "Our sums over the same harmonic r²SCAN+rVV10 modes and Allen–Feldman diffusivities of our DFT code, with the cells pooled. A participation ratio is 1 where all atoms share a mode's energy equally.", "known_error": "They weren't checked against measurements. In four cells of various glasses, VASP's wavenumbers agreed within about 5 cm⁻¹ (root mean square). So small a cell describes the lowest band poorly, and overstates a localised mode's participation ratio.", "columns": ["per cent of the modes", "their mean diffusivity in mm²/s", "per cent of the conductivity at 300 K", "their mean participation ratio at Γ", "per cent of the infrared intensity at Γ, by the Born charges of cell 6"], "by_wavenumber_per_cm": {"0 to 200": [24.8, 0.703, 60.4, 0.46, 0.9], "200 to 400": [29.2, 0.361, 32.2, 0.41, 6.8], "400 to 600": [28.2, 0.103, 7.1, 0.25, 10.6], "600 to 800": [7.6, 0.016, 0.2, 0.04, 31.5], "800 to 1000": [5.8, 0.015, 0.1, 0.05, 38.1], "1000 to 1200": [0.4, 0.0, 0.0, 0.01, 2.6], "1200 to 1400": [0.1, 0.0, 0.0, 0.01, 0.0], "1400 to 1600": [0.2, 0.0, 0.0, 0.01, 0.0], "1600 to 1800": [0.1, 0.0, 0.0, 0.01, 0.0], "2000 to 2200": [2.9, 0.002, 0.0, 0.01, 7.2], "2200 to 2400": [0.6, 0.001, 0.0, 0.01, 1.8], "3200 to 3400": [0.1, 0.0, 0.0, 0.01, 0.0], "3400 to 3600": [0.3, 0.0, 0.0, 0.01, 0.4]}}, "run_times": ["r²SCAN+rVV10 relaxation, perturbation theory and Allen–Feldman sums in our DFT code, 5 runs (106 to 112 atoms): 733 to 1,992 s each on 16 vCPUs (AMD EPYC).", "r²SCAN+rVV10 relaxation, perturbation theory with a field and Allen–Feldman sums in our DFT code (106 atoms): 865 s on 16 vCPUs (AMD EPYC)."]}